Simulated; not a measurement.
{"formula": "Nb3Bi", "space_group": "Pm-3n", "property": "surface energy and work function", "of": {"face": "(1 0 0)", "termination": "half a plane of Nb, with Nb2Bi at 1.34 Å beneath it as cut"}, "method": {"name": "r²SCAN on a slab", "program": "dft", "known_error": "In our r²SCAN tests, work functions were 0.2 eV too low on average and up to 0.7 (37 faces of 16 crystals), and five elements' mean surface energies within 21% of measurement; compounds' are untested."}, "notes": ["The surface stress is rough: in our test on one face of a metal, it went from 0.8 to 1.9 N/m with the mesh and the thickness.", "The cut leaves half of one plane on each side, and a face that ends in a whole plane can have very different values.", "The cut breaks 31.4 Nb–Nb (2.68 to 3.28 Å) and 20.9 Nb–Bi (2.99 Å) bonds per nm², for the two new faces together.", "The slab is bare and stoichiometric. A learned potential (PET-OMat) chose its cut and starting positions, from which r²SCAN relaxed it. A reconstruction may have been missed, and no other thickness was tried.", "The values leave out spin–orbit coupling."], "structure": {"cell": {"a": 5.354}, "sites": [["Nb", "6c", 0.25, 0, 0.5], ["Bi", "2a", 0, 0, 0]], "relaxed_in": "r²SCAN", "starting_structure": "a calculated one from the Materials Project", "slab": {"atoms": 48, "thickness_A": 16.1, "surface_cell": {"a": 7.57, "b": 7.57, "gamma": 90.0}}}, "values": {"surface_energy_J_per_m2": 1.87, "work_function_eV": 3.76, "tensile_surface_stress_averaged_over_directions_N_per_m": 2.3, "outer_atoms_move_out_from_slab_middle_A": {"Nb": -0.31}}, "ground_state": {"method": "r²SCAN", "program": "dft", "energy_above_hull_meV_per_atom": 0, "magnetic_order": "none"}, "notes_on_the_results": {"notes": ["Another cut of this face gives 1.99 J/m², as the mean of its two sides."]}, "run_times": {"this_property": ["The learned potential PET-OMat, first guess at the structure, which DFT may not use (8 atoms): 9 s on 4 vCPUs (AMD EPYC).", "The learned potential PET-OMat, screening and relaxations of candidate slabs, 3 runs (at most 112 atoms): from 39 s (1 face) to 2.3 min (8 faces) on 16 vCPUs, summing to 4.1 min.", "r²SCAN relaxation in a fixed cell (40 atoms, 20 k-points, cell with vacuum, 6 steps): 84 s on 16 vCPUs (Intel Xeon).", "r²SCAN relaxation in a fixed cell (24 atoms, 35 k-points, cell with vacuum, 6 steps): 3.3 min on 4 vCPUs (Intel Xeon Platinum 8175M).", "r²SCAN single point (40 atoms, 48 k-points, cell with vacuum): 90 s on 16 vCPUs (Intel Xeon).", "r²SCAN single point (24 atoms, 88 k-points, cell with vacuum): 86 s on 4 vCPUs (AMD EPYC).", "r²SCAN single point, 7 runs: from 44 s (8 atoms, 1,573 k-points) to 2.4 min (24 atoms, 88 k-points, cell with vacuum) on 4 vCPUs, summing to 10 min.", "r²SCAN relaxation in a fixed cell, 3 runs (cell with vacuum, 6 steps): from 80 s (24 atoms, 35 k-points) to 4.9 min (48 atoms, 25 k-points) on 4 vCPUs, summing to 11 min.", "Together these used 3.6 vCPU-hours.", "These runs were for 5 cuts of its faces together."]}}